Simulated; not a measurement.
{"formula": "Mn2RhS4", "space_group": "C2/m", "property": "orbital make-up of the electronic states", "method": {"name": "r²SCAN, with Löwdin's projections of the states", "program": "our DFT code", "known_error": "In our tests on 61 crystals, our DFT code and VASP agreed within 0.05 eV on a centre and 1 point on a share nine times in ten, but another choice of orbitals often changes a share by 10 to 60% of itself, and typically moves a centre by 0.1 eV, or by 0.3 for an early metal's d and 0.7 for a metal's p."}, "notes": ["Our DFT code projects the states on free atoms' orbitals, made orthogonal by Löwdin's method, and our own script averages over energy, so counts and shares are approximate.", "A shell's centre is the mean energy of the middle 80% of its filled states, over all its element's atoms, and its marks are the means around their 10% and 90% points. Its count includes its share of the bonds, so a formally empty shell has one too.", "Energies are from the Fermi level, and states are counted down to −12 eV, or −17 for S 3p. A shell may have gaps between its marks, so its centre is a mean and needn't be a level. Weight in a distant band can pull a mark far out, and the centre too.", "Densities of states are of both spins, and are converged to about 5%, except beside narrow peaks and in dips. Those at the Fermi level are averaged over about 0.1 eV, so beside a steep edge they take in its tail.", "The rest of the states lies in shells that aren't named, such as most elements' outer s, or in no orbital, as between the atoms. Most metals' empty p shells aren't projected on, so their neighbours' counts and shares take in part of that weight.", "The remaining notes are on the crystal's structure and ground state.", "Without a U, r²SCAN can turn an insulating sulfide or selenide with moments into a metal, as r²SCAN did GaV₄S₈ in our tests, though most such metals had no gap in HSE06 either.", "r²SCAN can give a metal moments that are too large, or that the real one lacks, and can choose the wrong order."], "caution": "The crystal's structure or ground state is in some doubt; see the notes after the results.", "structure": {"cell": {"a": 11.984, "b": 3.579, "c": 6.051, "beta": 115.14}, "sites": [["Mn", "4i", 0.2707, 0, 0.3037], ["Rh", "2a", 0, 0, 0], ["S", "4i", 0.1117, 0, 0.4352], ["S", "4i", 0.3668, 0, 0.016]], "relaxed_in": "r²SCAN", "starting_structure": "a calculated one from the Alexandria database"}, "values": {"filled_shells": {"Mn 3d": {"electrons_per_atom": 5.3, "centre_eV": -3.34, "lower_mark_eV": -5.2, "upper_mark_eV": -1.3}, "Rh 4d": {"electrons_per_atom": 7.9, "centre_eV": -3.18, "lower_mark_eV": -5.8, "upper_mark_eV": -1.2}, "S 3p": {"electrons_per_atom": 4.7, "centre_eV": -4.04, "lower_mark_eV": -6.3, "upper_mark_eV": -1.2}}, "states_at_the_fermi_level_per_eV_per_atom": 0.19, "mean_states_per_eV_per_atom_in_ranges_from_the_fermi_level": {"−1.5 to 0 eV": 0.48, "−0.3 to 0 eV": 0.31, "0 to 0.3 eV": 0.3, "0 to 1.5 eV": 0.42}, "shares_at_the_fermi_level_percent": {"S 3p": 53, "Mn 3d": 30, "Rh 4d": 13, "the rest": 5}, "states_at_the_fermi_level_per_eV_per_atom_of_its_element": {"Mn 3d": 0.2, "Rh 4d": 0.17, "S 3p": 0.18}}, "ground_state": {"method": "r²SCAN", "program": "our DFT code", "energy_above_hull_meV_per_atom": 75, "magnetic_order": "antiferromagnetic"}, "notes_on_the_results": {"notes": ["Within 1.5 eV of the Fermi level the density of states, per eV and atom and averaged over about 0.1 eV, is highest (0.67) at −1.30 eV. Within 1.5 eV of the Fermi level it is lowest (0.19) at the Fermi level.", "The remaining notes are on the crystal's structure and ground state.", "Another structure of this formula, one built by analogy with a form of Ni₂RhS₄, in space group Imma, lies 45 meV per atom below the crystal."]}, "run_times": {"this_property": ["Our DFT code, r²SCAN single point with density of states (14 atoms, 11×11×11 k-mesh, 19×19×19 k-mesh for the density of states, spin-polarised): 4.2 min on 16 vCPUs (AMD EPYC)."]}}